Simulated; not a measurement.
{"formula": "Nb3In", "space_group": "P4/mmm", "property": "electric field gradients and quadrupole couplings", "method": {"name": "r²SCAN", "program": "dft", "known_error": "In our tests on 74 crystals, 83 quadrupole couplings of various elements lay typically 10% from the measured ones, and within 25% four times in five, though small ones can be far off."}, "notes": ["The gradients are for atoms at rest. Vzz is the tensor's principal value of largest size. A coupling is the size of eQVzz/h, for the isotope's tabulated quadrupole moment Q (Stone, IAEA, INDC(NDS)-0833, 2021). A site's number counts its element's sites in the structure's order.", "Spin–orbit coupling is left out, which can move the gradients at and beside In. In our tests it moved some heavy elements' by next to nothing, and Bi's in Bi₂Se₃ by over half."], "caution": "Some of these results are doubtful; see the notes after them.", "values": {"sites": {"Nb1": {"Vzz_1e21_V_per_m2": -2.86, "asymmetry": 0.0, "isotope": "93Nb", "quadrupole_coupling_size_MHz": 22.1, "highest_NQR_line_MHz": 3.69}, "Nb2": {"Vzz_1e21_V_per_m2": -6.58, "asymmetry": 0.36, "isotope": "93Nb", "quadrupole_coupling_size_MHz": 50.9, "highest_NQR_line_MHz": 8.39}, "In": {"Vzz_1e21_V_per_m2": 4.52, "asymmetry": 0.0, "Vzz_axis": "along c", "isotope": "115In", "quadrupole_coupling_size_MHz": 84.3, "highest_NQR_line_MHz": 14.1}}}, "structure": {"cell": {"a": 4.524, "c": 3.645}, "sites": [["Nb", "1a", 0, 0, 0], ["Nb", "2e", 0, 0.5, 0.5], ["In", "1c", 0.5, 0.5, 0]], "relaxed_in": "r²SCAN", "starting_structure": "a calculated one from the Alexandria database"}, "ground_state": {"method": "r²SCAN", "program": "dft", "energy_above_hull_meV_per_atom": 25, "magnetic_order": "none"}, "notes_on_the_results": {"notes": ["By Löwdin's projections, In's p orbital along the axis of Vzz holds 0.78 electrons, and the two across it 0.90 each on average. These counts move charge from anions to cations, so they compare only between sites with like neighbours, and to about 0.03 electron. In our tests an imbalance of under 0.2 electron followed the gradient poorly.", "At Nb1 and Nb2, a coarser mesh of k-points may change the gradient by up to a quarter, or by 0.04 × 10²¹ V/m² where it is small.", "The remaining notes are on the crystal's structure and ground state.", "The crystal lies 25 meV per atom above another structure of this formula, one from Alexandria in space group P4/mmm too but with its atoms arranged differently."]}, "run_times": {"this_property": ["r²SCAN single point with electric field gradients (4 atoms, 13,608 k-points): 16 s on 16 vCPUs (Intel Xeon).", "r²SCAN single point with electric field gradients (4 atoms, 5,070 k-points): 36 s on 4 vCPUs (Intel Xeon).", "r²SCAN single point (4 atoms, 2,816 k-points): 34 s on 4 vCPUs (Intel Xeon).", "Together these used 8.9 vCPU-minutes."]}}